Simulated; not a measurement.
{"formula": "C19H11NO2RuS", "space_group": "P-1", "property": "electric field gradients and quadrupole couplings", "method": {"name": "r²SCAN+rVV10", "program": "dft", "known_error": "In our tests on 74 crystals, 83 quadrupole couplings of various elements lay typically 10% from the measured ones, and within 25% four times in five, though small ones can be far off."}, "notes": ["The gradients are for atoms at rest. Vzz is the tensor's principal value of largest size. A coupling is the size of eQVzz/h, for the isotope's tabulated quadrupole moment Q (Stone, IAEA, INDC(NDS)-0833, 2021). A site's number counts its element's sites in the structure's order.", "Our tests had no ²H, and no ¹⁴N in a molecule. Where water or a CH₃, NH₃ or NH₄ group turns, a measured coupling is an average, and can be far smaller.", "The remaining notes are on the crystal's structure and ground state.", "In a crystal of molecules, the gap in r²SCAN+rVV10 was typically 35 to 45% narrower than by G₀W₀ in our tests."], "caution": "Some of these results are doubtful; see the notes after them.", "structure": {"cell": {"a": 8.596, "b": 9.518, "c": 10.201, "alpha": 105.36, "beta": 90.28, "gamma": 108.84}, "sites": [["N", "2i", 0.2263, 0.2197, 0.304], ["H", "2i", 0.029, 0.3708, 0.1234], ["H", "2i", 0.1089, 0.4714, 0.5254], ["H", "2i", 0.1559, 0.8349, 0.9617], ["H", "2i", 0.2644, 0.718, 0.6957], ["H", "2i", 0.2838, 0.5966, 0.2084], ["H", "2i", 0.3101, 0.4642, 0.9742], ["H", "2i", 0.3597, 0.7116, 0.9256], ["H", "2i", 0.3972, 0.0748, 0.0278], ["H", "2i", 0.4092, 0.2903, 0.9351], ["H", "2i", 0.4587, 0.3257, 0.4082], ["H", "2i", 0.5093, 0.5704, 0.3469], ["Ru", "2i", 0.156, 0.0269, 0.381], ["C", "2i", 0.0375, 0.914, 0.8227], ["C", "2i", 0.0411, 0.037, 0.7681], ["C", "2i", 0.106, 0.2269, 0.2216], ["C", "2i", 0.1207, 0.3285, 0.653], ["C", "2i", 0.126, 0.3635, 0.1866], ["C", "2i", 0.1553, 0.471, 0.6243], ["C", "2i", 0.1627, 0.9282, 0.9179], ["C", "2i", 0.1722, 0.178, 0.8155], ["C", "2i", 0.1836, 0.3217, 0.7784], ["C", "2i", 0.243, 0.6092, 0.7196], ["C", "2i", 0.2487, 0.9066, 0.2548], ["C", "2i", 0.2686, 0.4898, 0.2337], ["C", "2i", 0.2674, 0.4646, 0.8743], ["C", "2i", 0.2961, 0.6054, 0.8471], ["C", "2i", 0.297, 0.0637, 0.9565], ["C", "2i", 0.3017, 0.1862, 0.9055], ["C", "2i", 0.3405, 0.0989, 0.5184], ["C", "2i", 0.3661, 0.3406, 0.3461], ["C", "2i", 0.3929, 0.4773, 0.3127], ["O", "2i", 0.3023, 0.8317, 0.172], ["O", "2i", 0.4561, 0.14, 0.5941], ["S", "2i", 0.0102, 0.8294, 0.4777]], "relaxed_in": "r²SCAN+rVV10", "starting_structure": "a measured one from the Crystallography Open Database"}, "values": {"sites": {"N": {"Vzz_1e21_V_per_m2": -4.27, "asymmetry": 0.14, "Vzz_axis": "at 58° to its shortest bond (to C)", "isotope": "14N", "quadrupole_coupling_size_MHz": 2.11, "highest_NQR_line_MHz": 1.66}, "H1": {"Vzz_1e21_V_per_m2": 2.89, "asymmetry": 0.07, "isotope": "2H", "quadrupole_coupling_size_MHz": 0.2, "highest_NQR_line_MHz": 0.153}, "H2": {"Vzz_1e21_V_per_m2": 2.85, "asymmetry": 0.06, "isotope": "2H", "quadrupole_coupling_size_MHz": 0.197, "highest_NQR_line_MHz": 0.151}, "H3": {"Vzz_1e21_V_per_m2": 2.91, "asymmetry": 0.07, "isotope": "2H", "quadrupole_coupling_size_MHz": 0.201, "highest_NQR_line_MHz": 0.154}, "H4": {"Vzz_1e21_V_per_m2": 2.86, "asymmetry": 0.05, "isotope": "2H", "quadrupole_coupling_size_MHz": 0.197, "highest_NQR_line_MHz": 0.151}, "H5": {"Vzz_1e21_V_per_m2": 2.82, "asymmetry": 0.04, "isotope": "2H", "quadrupole_coupling_size_MHz": 0.195, "highest_NQR_line_MHz": 0.148}, "H6": {"Vzz_1e21_V_per_m2": 2.89, "asymmetry": 0.07, "isotope": "2H", "quadrupole_coupling_size_MHz": 0.199, "highest_NQR_line_MHz": 0.153}, "H7": {"Vzz_1e21_V_per_m2": 2.9, "asymmetry": 0.06, "isotope": "2H", "quadrupole_coupling_size_MHz": 0.2, "highest_NQR_line_MHz": 0.153}, "H8": {"Vzz_1e21_V_per_m2": 2.9, "asymmetry": 0.07, "isotope": "2H", "quadrupole_coupling_size_MHz": 0.201, "highest_NQR_line_MHz": 0.154}, "H9": {"Vzz_1e21_V_per_m2": 2.89, "asymmetry": 0.07, "isotope": "2H", "quadrupole_coupling_size_MHz": 0.2, "highest_NQR_line_MHz": 0.153}, "H10": {"Vzz_1e21_V_per_m2": 2.86, "asymmetry": 0.08, "isotope": "2H", "quadrupole_coupling_size_MHz": 0.198, "highest_NQR_line_MHz": 0.152}, "H11": {"Vzz_1e21_V_per_m2": 2.91, "asymmetry": 0.05, "isotope": "2H", "quadrupole_coupling_size_MHz": 0.201, "highest_NQR_line_MHz": 0.153}, "Ru": {"Vzz_1e21_V_per_m2": -17.8, "asymmetry": 0.07, "isotope": "101Ru", "quadrupole_coupling_size_MHz": 198, "highest_NQR_line_MHz": 59.3}, "C1": {"Vzz_1e21_V_per_m2": 2.05, "asymmetry": 0.64}, "C2": {"Vzz_1e21_V_per_m2": 3.93, "asymmetry": 0.31}, "C3": {"Vzz_1e21_V_per_m2": -2.78, "asymmetry": 0.89}, "C4": {"Vzz_1e21_V_per_m2": -2.27, "asymmetry": 0.5}, "C5": {"Vzz_1e21_V_per_m2": 2.81, "asymmetry": 0.16}, "C6": {"Vzz_1e21_V_per_m2": 2.75, "asymmetry": 0.24}, "C7": {"Vzz_1e21_V_per_m2": 3.05, "asymmetry": 0.16}, "C8": {"Vzz_1e21_V_per_m2": 2.19, "asymmetry": 0.56}, "C9": {"Vzz_1e21_V_per_m2": 2.45, "asymmetry": 0.24}, "C10": {"Vzz_1e21_V_per_m2": 2.92, "asymmetry": 0.14}, "C11": {"Vzz_1e21_V_per_m2": -6.24, "asymmetry": 0.13}, "C12": {"Vzz_1e21_V_per_m2": 3.78, "asymmetry": 0.01}, "C13": {"Vzz_1e21_V_per_m2": 2.78, "asymmetry": 0.23}, "C14": {"Vzz_1e21_V_per_m2": 2.87, "asymmetry": 0.15}, "C15": {"Vzz_1e21_V_per_m2": 2.64, "asymmetry": 0.23}, "C16": {"Vzz_1e21_V_per_m2": 2.93, "asymmetry": 0.24}, "C17": {"Vzz_1e21_V_per_m2": -6.86, "asymmetry": 0.09}, "C18": {"Vzz_1e21_V_per_m2": -2.73, "asymmetry": 0.96}, "C19": {"Vzz_1e21_V_per_m2": 2.86, "asymmetry": 0.06}, "O1": {"Vzz_1e21_V_per_m2": -0.39, "asymmetry": 0.89, "isotope": "17O", "quadrupole_coupling_size_MHz": 0.239, "highest_NQR_line_MHz": 0.064}, "O2": {"Vzz_1e21_V_per_m2": -1.71, "asymmetry": 0.52, "isotope": "17O", "quadrupole_coupling_size_MHz": 1.06, "highest_NQR_line_MHz": 0.302}, "S": {"Vzz_1e21_V_per_m2": 15.9, "asymmetry": 0.68, "isotope": "33S", "quadrupole_coupling_size_MHz": 26.7, "highest_NQR_line_MHz": 14.3}}}, "ground_state": {"method": "r²SCAN+rVV10", "program": "dft", "energy_above_hull_meV_per_atom": 221, "magnetic_order": "none"}, "notes_on_the_results": {"notes": ["By Löwdin's projections, N's p orbital along the axis of Vzz holds 1.45 electrons, and the two across it 1.22 each on average. These counts move charge from anions to cations, so they compare only between sites with like neighbours, and to about 0.03 electron. In our tests such counts followed large changes of a gradient, but not always those of about 10%.", "Where the asymmetry is near 1, Vzz's sign and axis say little."]}, "run_times": {"this_property": ["r²SCAN+rVV10 single point with electric field gradients (70 atoms, 60 k-points): 65 s on 16 vCPUs (Intel Xeon).", "r²SCAN+rVV10 single point (70 atoms, 60 k-points): 84 s on 16 vCPUs (Intel Xeon).", "Together these used 40 vCPU-minutes."]}}